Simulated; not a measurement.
{"material": "amorphous La oxynitride with 21% N", "nominal_atomic_percent": {"La": 42.42, "N": 12.09, "O": 45.49}, "how_its_cells_were_made": "The learned potential PET-MAD-S 1.6 cooled 6 melts of about 99 atoms (starting temperature 3800 to 4100 K) at 85 to 270 K/ps, with its pressure corrected to DFT's, to 45% of their starting temperature, and then to 300 K in a few ps. VASP, in r²SCAN+rVV10 without spin, then relaxed each glass's atoms and volume at 0 K. Springs kept the hot anions from pairing. So fast a quench leaves more disorder than a real glass has, and the composition may really crystallise or unmix.", "remarks": ["Some of these results are doubtful; see the notes after them."], "cell": "Number 3 of 5. One cell's values scatter about the glass's.", "atoms_in_the_cell": {"La": 42, "N": 12, "O": 45}, "structure": {"method": "A learned potential's quench, last relaxed in r²SCAN+rVV10 by our DFT code.", "cubic_cell_side_angstrom": 12.355, "positions_angstrom": {"La": [[0.85, 0.71, 9.68], [5.59, 7.28, 9.38], [12.34, 1.3, 5.99], [5.55, 5.56, 0.35], [3.57, 2.13, 12.3], [10.36, 9.68, 10.43], [2.86, 4.39, 9.05], [5.91, 10.07, 6.48], [12.34, 7.21, 8.93], [2.12, 10.8, 5.85], [11.7, 10.67, 3.51], [9.11, 2.58, 6.71], [9.16, 7.49, 6.7], [8.48, 0.69, 3.86], [3.8, 1.78, 6.45], [4.86, 9.76, 0.27], [8.61, 5.75, 3.42], [5.67, 7.64, 3.6], [1.37, 1.48, 2.83], [5.62, 3.11, 3.0], [2.83, 9.55, 9.36], [12.34, 3.97, 11.99], [6.78, 0.58, 0.54], [2.21, 8.28, 2.81], [9.07, 5.56, 9.66], [2.48, 6.85, 11.66], [10.77, 0.42, 0.92], [6.26, 4.77, 6.71], [6.83, 11.26, 9.78], [2.98, 7.14, 6.62], [8.26, 9.64, 1.49], [4.4, 11.74, 3.25], [9.91, 11.07, 7.02], [2.34, 4.97, 2.78], [8.62, 3.78, 0.31], [10.83, 3.27, 3.29], [0.92, 10.41, 0.01], [6.24, 3.11, 10.03], [11.24, 7.22, 0.68], [11.9, 3.73, 8.5], [12.2, 5.49, 5.58], [9.7, 1.12, 10.01]], "N": [[10.79, 5.68, 7.85], [7.03, 10.6, 11.99], [7.25, 1.06, 10.6], [3.25, 2.83, 2.08], [7.27, 5.02, 11.16], [4.11, 6.51, 2.27], [11.45, 11.97, 11.08], [12.15, 11.23, 5.73], [8.59, 0.44, 6.11], [11.0, 1.41, 8.11], [5.16, 9.57, 8.69], [10.42, 3.47, 10.67]], "O": [[1.77, 6.64, 4.57], [4.48, 11.83, 5.83], [10.6, 8.82, 8.19], [9.53, 11.23, 2.63], [3.91, 4.57, 11.18], [10.22, 5.09, 1.53], [0.67, 8.61, 10.86], [7.51, 6.67, 8.15], [0.11, 8.8, 2.1], [4.36, 12.18, 0.9], [5.58, 9.86, 2.52], [12.0, 2.37, 1.34], [1.69, 2.13, 7.72], [7.06, 4.65, 2.0], [0.88, 5.32, 10.25], [8.62, 3.13, 4.32], [0.4, 11.89, 1.78], [7.71, 3.68, 8.25], [1.8, 9.0, 7.41], [2.68, 8.97, 0.54], [11.19, 3.39, 5.86], [9.01, 11.18, 9.24], [7.06, 6.27, 5.08], [4.61, 2.93, 8.32], [4.39, 8.66, 5.35], [10.32, 6.58, 4.78], [4.92, 7.62, 11.6], [1.57, 2.49, 10.89], [1.01, 5.92, 0.97], [5.77, 2.71, 0.32], [2.24, 11.45, 10.6], [8.8, 1.65, 1.36], [4.57, 5.8, 7.74], [0.71, 3.62, 3.86], [1.38, 5.54, 7.4], [8.17, 9.55, 6.25], [10.54, 7.12, 10.81], [10.22, 9.3, 0.37], [3.02, 7.24, 9.4], [2.27, 10.42, 3.65], [6.21, 0.85, 3.08], [4.94, 3.4, 5.21], [7.73, 7.62, 2.37], [2.18, 0.84, 4.94], [11.18, 1.06, 3.72]]}}, "density": {"method": "The volume that VASP's r²SCAN+rVV10 gave after the learned potential's quench.", "known_error": "It was 4% from the measured density (root mean square) in 45 oxide glasses and dense films.", "g_per_cm3": 5.92}, "thermal_conductivity": {"method": "Calculated by the harmonic theory of Allen and Feldman, in r²SCAN+rVV10 without spin, by our plane-wave PAW DFT code. That relaxed the cell's atoms again at its volume, to 0.003 eV/Å, and found its force constants by perturbation theory, at 500 eV and Γ. They were interpolated to 4×4×4 wavevectors, with the long-ranged forces of the Born charges. A mode's diffusivity sums its couplings to the others by the heat flux, and we gave that sum's delta function a Gaussian's standard deviation of 0.74 meV, which is four spacings of the lower half of the modes. The modes have Bose–Einstein statistics, and the structure is frozen at every temperature. Anharmonicity, the long free paths of sound waves, any electrons' heat and a film's interfaces are left out.", "known_error": "It usually reads low, and it failed its check on films. For about 55 bulk oxide glasses at room temperature, it gave a median 0.8 of the measured value, and 0.65 to 1.1 for eight in ten. About a quarter of those were measured as diffusivities, which we multiplied by our own heat capacities. For 19 oxide and nitride films the median was 0.8 too, but that range was 0.5 to 1.6, and it predicted the changes between one laboratory's films no better than assuming none. In–Zn and In–Ga–Zn oxides read 0.45 to 0.75, and no oxide of Hf or Zr could be checked. Other temperatures are nearly unchecked, and the cold values can be much lower still, as Si₃N₄'s was at 100 K.", "cautions": ["Some of these results are doubtful; see the notes after them."], "at_300_k_w_per_m_k": 0.666, "along_x_y_and_z_at_300_k_w_per_m_k": [0.665, 0.651, 0.682], "by_temperature_w_per_m_k": {"100 K": 0.427, "150 K": 0.534, "200 K": 0.599, "250 K": 0.64, "300 K": 0.666, "400 K": 0.696, "500 K": 0.712, "600 K": 0.721}, "notes_on_the_results": {"cautions": ["In this cell, some interpolated modes away from Γ are imaginary, and are left out."]}}, "dielectric_response": {"method": "Perturbation theory in r²SCAN+rVV10 by our DFT code, on a shifted 2×2×2 mesh, with the ions' part from the harmonic modes at Γ. One soft mode can dominate that part in a cell.", "known_error": "These weren't themselves checked against measurements. In 356 oxide cells both constants were a median 2% above those of a method in VASP, whose static constant erred by about 25% against measured oxides. That one was 1.6 to 1.8 times too high for five of nine films with much La or Zr, and only 0.4 to 0.6 of the four highest measured constants, those of Nb₂O₅, SrTa₂O₆, LaLuO₃ and a bismuth borate.", "electronic_dielectric_constant": 4.87, "static_dielectric_constant": 27.5, "mean_born_charges_e": {"La": 3.92, "N": -3.42, "O": -2.75}}, "notes_on_the_results": {"remarks": ["2 of the 6 melts showed Bragg peaks at first, and ended amorphous only when cooled again, faster.", "1 of the 6 melts ended with crystallites or stacked layers, and is left out."]}, "run_times": ["r²SCAN+rVV10 relaxation, perturbation theory with a field and Allen–Feldman sums in our DFT code (99 atoms): 781 s on 16 vCPUs (AMD EPYC)."]}